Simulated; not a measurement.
{"formula": "CoHf6N4", "space_group": "Cmcm", "property": "Bader charges", "method": {"name": "r²SCAN, with Bader's analysis of the density", "program": "our DFT code", "known_error": "In our tests on over 100 crystals, our DFT code's and VASP's mean charges of an element differed by 0.01 e in the median, and by about 0.3 e at most, in perchlorates, where our DFT code's match a calculation with all the electrons."}, "notes": ["Sites are numbered by element in the order of the structure's list, and are given only where an element's atoms differ by 0.05 e or more.", "A Bader charge is not an oxidation state: in a salt it's usually smaller, and in an alloy it also counts how the atoms share the space.", "Our own script averages the atoms' charges, and gives any maximum of the density on a bond between two like atoms of a non-metal or metalloid to those atoms.", "Electrons between the atoms, as in an electride, count as an atom's unless the density has a maximum there.", "The values leave out spin–orbit coupling.", "The remaining notes are on the crystal's structure and ground state.", "r²SCAN can give a metal moments that are too large, or that the real one lacks, and can choose the wrong order."], "structure": {"cell": {"a": 3.22, "b": 10.815, "c": 16.854}, "sites": [["Co", "4c", 0, 0.16, 0.25], ["Hf", "4a", 0, 0, 0], ["Hf", "4c", 0, 0.8414, 0.25], ["Hf", "8f", 0, 0.2738, 0.0824], ["Hf", "8f", 0, 0.4571, 0.6562], ["N", "8f", 0, 0.0934, 0.6194], ["N", "8f", 0, 0.3624, 0.5383]], "relaxed_in": "r²SCAN", "starting_structure": "a calculated one from the Alexandria database"}, "values": {"mean_charges_e": {"Co": -2.18, "Hf": 1.69, "N": -1.99}, "charges_of_unlike_sites_e": {"Hf1": 2.02, "Hf2": 1.15, "Hf3": 1.92, "Hf4": 1.56}, "mean_basin_volumes_Å3": {"Co": 20.7, "Hf": 12.9, "N": 12.2}}, "ground_state": {"method": "r²SCAN", "program": "our DFT code", "energy_above_hull_meV_per_atom": 1, "magnetic_order": "antiferromagnetic"}, "run_times": {"this_property": ["Our DFT code, r²SCAN single point with Bader charges, 2 runs (22 atoms, 640 k-points, spin-polarised): 11 to 24 min each on 16 vCPUs (Intel Xeon)."]}}